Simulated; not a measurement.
{"formula": "Li2SnO3", "space_group": "C2/c", "property": "electric field gradients and quadrupole couplings", "method": {"name": "r²SCAN", "program": "dft", "known_error": "In our tests on 74 crystals, 83 quadrupole couplings of various elements lay typically 10% from the measured ones, and within 25% four times in five, though small ones can be far off."}, "notes": ["The gradients are for atoms at rest. Vzz is the tensor's principal value of largest size. A coupling is the size of eQVzz/h, for the isotope's tabulated quadrupole moment Q (Stone, IAEA, INDC(NDS)-0833, 2021). A site's number counts its element's sites in the structure's order.", "Spin–orbit coupling is left out, which can move the gradients at and beside Sn. In our tests it moved some heavy elements' by next to nothing, and Bi's in Bi₂Se₃ by over half.", "The remaining notes are on the crystal's structure and ground state.", "The gap in r²SCAN is typically 20 to 30% too narrow, by our tests."], "values": {"sites": {"Li1": {"Vzz_1e21_V_per_m2": -0.116, "asymmetry": 0.51, "Vzz_axis": "at 18° to its shortest bond (to O)", "isotope": "7Li", "quadrupole_coupling_size_MHz": 0.112, "highest_NQR_line_MHz": 0.058}, "Li2": {"Vzz_1e21_V_per_m2": -0.029, "asymmetry": 0.32, "Vzz_axis": "at 38° to its shortest bond (to O)", "isotope": "7Li", "quadrupole_coupling_size_MHz": 0.028, "highest_NQR_line_MHz": 0.014}, "Li3": {"Vzz_1e21_V_per_m2": 0.072, "asymmetry": 0.71, "Vzz_axis": "at 67° to its shortest bond (to O)", "isotope": "7Li", "quadrupole_coupling_size_MHz": 0.07, "highest_NQR_line_MHz": 0.038}, "Sn1": {"Vzz_1e21_V_per_m2": 2.93, "asymmetry": 0.51}, "Sn2": {"Vzz_1e21_V_per_m2": 3.19, "asymmetry": 0.53}, "O1": {"Vzz_1e21_V_per_m2": -5.65, "asymmetry": 0.57, "isotope": "17O", "quadrupole_coupling_size_MHz": 3.5, "highest_NQR_line_MHz": 0.995}, "O2": {"Vzz_1e21_V_per_m2": -5.5, "asymmetry": 0.51, "isotope": "17O", "quadrupole_coupling_size_MHz": 3.4, "highest_NQR_line_MHz": 0.976}, "O3": {"Vzz_1e21_V_per_m2": -5.79, "asymmetry": 0.53, "isotope": "17O", "quadrupole_coupling_size_MHz": 3.58, "highest_NQR_line_MHz": 1.02}}}, "structure": {"cell": {"a": 5.287, "b": 9.182, "c": 9.984, "beta": 100.33}, "sites": [["Li", "4c", 0.25, 0.25, 0], ["Li", "4e", 0, 0.5852, 0.25], ["Li", "8f", 0.2354, 0.4222, 0.4991], ["Sn", "4e", 0, 0.2497, 0.25], ["Sn", "4e", 0, 0.9172, 0.25], ["O", "8f", 0.1108, 0.0832, 0.1331], ["O", "8f", 0.1346, 0.4076, 0.1305], ["O", "8f", 0.1362, 0.2404, 0.6331]], "relaxed_in": "r²SCAN", "starting_structure": "a calculated one from the Materials Project"}, "ground_state": {"method": "r²SCAN", "program": "dft", "energy_above_hull_meV_per_atom": 0, "magnetic_order": "none"}, "run_times": {"this_property": ["r²SCAN single point with electric field gradients (24 atoms, 144 k-points): 7 s on 16 vCPUs (AMD EPYC)."]}}